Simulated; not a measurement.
{"material": "A free film of monoclinic (P2₁/c) Hf0.5Zr0.5O2 with (-111) faces, 6 layers of cations thick, at its crystal's own lattice, with 2 × (H2O taken up) on each face of the cell", "series": ["A free film of monoclinic (P2₁/c) Hf0.5Zr0.5O2 with (-111) faces, 6 layers of cations thick, at its crystal's own lattice, with both faces ended alike. What changes is the ending.", "A free film of monoclinic (P2₁/c) Hf0.5Zr0.5O2 with (-111) faces, at its crystal's own lattice, with 2 × (H2O taken up) on each face of the cell. What changes is the thickness.", "A free film of a compound in the phase monoclinic (P2₁/c) with (-111) faces, 6 layers of cations thick, at its crystal's own lattice, with 2 × (H2O taken up) on each face of the cell. What changes is the compound.", "A free film of Hf0.5Zr0.5O2 with faces that come from the fluorite cube's {111}, 6 layers of cations thick, at its crystal's own lattice, with 2 × (H2O taken up) on each face of the cell. What changes is the phase and its face."], "method": "Plane-wave PAW DFT in VASP 6.6.1, with static nuclei and a 600 eV cutoff, on a neutral periodic film of Zr12Hf12O52H8 with 14 Å of vacuum and a dipole correction. It was cut from the crystal's r²SCAN+rVV10 structure (indexed on a cell of 5.107, 5.209 and 5.268 Å at 90.0°, 99.2° and 90.0°), with a face of 6.726 × 7.295 Å at 63.6°. Hf and Zr fill alternate planes, which cross the film. Energies are on a 1×2 k-mesh that is shifted off Γ. Levels are on a 2×2 one with Γ, which can miss a band's edge, and so are HSE06's energies, as differences from r²SCAN+rVV10's. One-shot HSE06 is HSE06's energy and levels on r²SCAN+rVV10's orbitals, without self-consistency. There is no vibrational energy, substrate or electrode. The learned potential PET-MAD, with an electrostatic term of ours, relaxed 1164 arrangements of a face on 1 cut of the crystal, with the inside held, and then 48 whole films. With its steps, r²SCAN+rVV10 relaxed 3 structures, and this is the lowest that keeps the phase. The others ended +0.09 and +0.11 eV from it. No larger cell was searched, and no other phase unless the film fell into it. Every atom was free, with no symmetry. The other functionals' values are single points on that structure and on its crystal's. By our own marks, a film keeps its phase if at most a twentieth of its middle layers' bonds break, as few are new, and as vectors they lie within 0.42 Å of the crystal's on average. A bond that moves by over 1.2 Å counts as broken.", "known_errors": ["r²SCAN+rVV10's adsorption energies of water, with no vibrations, against 10 heats measured on oxides' powders: 39% off on average (our mark is 25%), and 10 are too large in size; the changes between them are 59% off (mark 50%), and 26 of 33 go the right way. This missed our marks.", "r²SCAN+rVV10's adsorption energies of water and ammonia, with no vibrations, against 6 from thermal desorption off single faces of TiO2 and MgO: 24% off on average (our mark is 25%), and 5 are too large in size; the changes between them are 40% off (mark 50%), and 6 of 6 go the right way. This met our marks.", "r²SCAN+rVV10's surface energies with water, against 7 measured on powders: 62% off on average (our mark is 25%), and 0 are too large in size; the changes between them are 92% off (mark 50%), and 13 of 17 go the right way. This missed our marks.", "The crystals' ionisation energies in HSE06, one-shot or self-consistent, against 9 from photoemission on oxides and GaN: 7% off on average (our mark is 10%), and 3 are too large in size; the changes between them are 71% off (mark 50%), and 24 of 27 go the right way. This missed our marks.", "A search with twice the effort, from another seed, found a lower form, by over 0.02 J/m², in 3 of 34 films with an ending or moved ions that keep their phase. The largest gain was 0.09 J/m², or 8% of their mean surface energy.", "The records give the forms so found, but a film with no such start may have missed as much.", "With hydrogen on the faces, the levels depend on which of several nearly tied arrangements is lowest. In 33 of our first 94 watered films with several forms, those within 0.1 eV of each other differed by over 0.5 eV in the vacuum's step, and by up to 1.9 eV, or 30% of an ionisation energy.", "In PBEsol, Quantum ESPRESSO's energies for each area differ from VASP's by 1.1% on average, in 82 of our bare films.", "On average over the 306 of our bare Hf0.5Zr0.5O2 films that had both, one-shot HSE06 differs from self-consistent HSE06 by 0.2% in the energy for each area, +0.05 eV (+0.6%) in the ionisation energy and +0.13 eV (+2.4%) in the gap."], "thickness_at_the_crystal's_density_nm": 1.89, "r²SCAN+rVV10_phase": "Of the 78 bonds that its middle has as cut, it has broken 0, and it has made 0 new. As vectors they lie 0.03 Å from the crystal's. The coordination there is 6.7. So it keeps its phase.", "energies": {"about": "The film's energy over that of its crystal and the gases, for the area of its two faces, so it's their mean. The cell takes up 4 H2O, as free molecules at 0 K.", "surface_energy_J_per_m2": {"r²SCAN+rVV10": 0.336, "r²SCAN": 0.21, "PBEsol": 0.168, "LDA": 0.115, "one-shot HSE06": 0.221, "spread_as_percent_of_the_main_value": 66}, "the_compound's_usual_phase": "monoclinic (P2₁/c)", "the_film's_energy_over_that_phase's_crystal_and_the_gases_meV_per_cation": {"r²SCAN+rVV10": 76.8, "r²SCAN": 48.0, "PBEsol": 38.3, "LDA": 26.3, "one-shot HSE06": 50.5}, "coverage": "4.55 × (H2O taken up) per nm²", "energy_of_the_change_from_the_bare_film_eV": {"for": "each (H2O taken up)", "r²SCAN+rVV10": -1.499, "r²SCAN": -1.353, "PBEsol": -1.315, "LDA": -1.681, "one-shot HSE06": -1.182, "methods_agree_on_the_sign": "yes"}}, "r²SCAN+rVV10_stress": {"about": "The film's stress beyond its crystal's, as the mean of its two faces. It's positive where a face would shrink, and x is along the cell's first axis.", "surface_stress_N_per_m": {"xx": 1.82, "yy": 2.14, "xy": -0.64}}, "levels_eV": {"the_top's_vacuum_over_the_bottom's": {"r²SCAN+rVV10": 0.04, "r²SCAN": 0.04, "PBEsol": 0.04, "LDA": 0.03}, "about_the_edges": "Against the vacuum beside each face. The film's own edges are its last filled and first empty levels, wherever in the film they lie. The crystal's edges are those of the bulk, placed by the mean potential at the middle layers' cations, so they leave out surface states and confinement.", "the_film's_own_edges": {"r²SCAN+rVV10": {"top": {"ionisation_energy": 6.58, "electron_affinity": 2.27}, "bottom": {"ionisation_energy": 6.54, "electron_affinity": 2.23}, "gap": 4.31}, "one-shot HSE06": {"top": {"ionisation_energy": 7.32, "electron_affinity": 1.82}, "bottom": {"ionisation_energy": 7.28, "electron_affinity": 1.78}, "gap": 5.49}}, "the_crystal's_edges": {"r²SCAN+rVV10": {"top": {"ionisation_energy": 6.59, "electron_affinity": 2.33}, "bottom": {"ionisation_energy": 6.55, "electron_affinity": 2.29}, "gap": 4.27}, "one-shot HSE06": {"top": {"ionisation_energy": 7.33, "electron_affinity": 1.88}, "bottom": {"ionisation_energy": 7.29, "electron_affinity": 1.84}, "gap": 5.44}}, "change_in_the_crystal's_ionisation_energy_from_the_bare_film_as_the_faces'_mean": {"r²SCAN+rVV10": -0.64, "one-shot HSE06": -0.63, "methods_agree_on_the_sign": "yes"}}, "r²SCAN+rVV10_structure": {"about": "Coordinations are Hoppe's effective ones, with their weighted bond lengths. An anion's charge is Bader's, with its hydrogens'. A face's anions are those down to 1.2 Å under its outer layer of cations.", "space_group_within_0.05_A": "P1", "its_cut_leaves_two_like_faces": true, "the_crystal": {"coordination": 6.7, "bond_A": 2.134, "bader_charge_e": 2.67, "anions": ["4 O on 3 cations at 2.09 Å, -1.31 e", "4 O on 4 cations at 2.20 Å, -1.36 e"]}, "layers_of_cations_from_the_top": {"coordination": [6.5, 6.8, 6.7, 6.7, 6.8, 6.5], "bond_A": [2.138, 2.133, 2.133, 2.133, 2.134, 2.136], "bader_charge_e": [2.66, 2.67, 2.67, 2.67, 2.67, 2.66]}, "spacings_between_them_A": [3.153, 3.158, 3.156, 3.157, 3.152], "their_changes_from_the_crystal's_percent": [0.2, 0.3, 0.3, 0.3, 0.1], "each_face's_anions_and_any_foreign_ones_inside": {"top": ["4 O on 3 cations at 2.13 Å, -1.32 e", "2 O on 4 cations at 2.18 Å, -1.36 e", "1 OH on 1 cation at 2.09 Å, -0.69 e", "1 OH on 2 cations at 2.20 Å, -0.69 e", "1 OH2 on 1 cation at 2.31 Å, +0.01 e"], "bottom": ["4 O on 3 cations at 2.13 Å, -1.32 e", "2 O on 4 cations at 2.18 Å, -1.36 e", "1 OH on 1 cation at 2.10 Å, -0.70 e", "1 OH on 2 cations at 2.20 Å, -0.70 e", "1 OH2 on 1 cation at 2.27 Å, +0.02 e"]}, "cell_A": [[6.726, 0.0, 0.0], [3.239, 6.537, 0.0], [0.0, 0.0, 34.9]], "fractional_positions": {"H": "0.2513 0.3916 0.7996; 0.6900 0.4911 0.7970; 0.9424 0.3366 0.7947; 0.4058 0.9995 0.7775; 0.9906 0.5315 0.2232; 0.4823 0.1781 0.2072; 0.7367 0.0283 0.2067; 0.1792 0.1141 0.2004", "O": "0.7877 0.3467 0.7941; 0.1845 0.3253 0.7840; 0.4643 0.8653 0.7654; 0.8582 0.9715 0.7494; 0.3927 0.5156 0.7449; 0.0877 0.1473 0.7283; 0.8179 0.5308 0.7274; 0.4930 0.1709 0.7084; 0.0537 0.6917 0.7004; 0.4154 0.8124 0.6908; 0.7783 0.2442 0.6725; 0.1518 0.3498 0.6616; 0.7069 0.8756 0.6560; 0.3907 0.5216 0.6403; 0.1142 0.8987 0.6313; 0.7941 0.5476 0.6171; 0.3570 0.0681 0.6119; 0.7131 0.1860 0.6012; 0.0934 0.5964 0.5808; 0.4530 0.7204 0.5709; 0.0089 0.2450 0.5654; 0.6960 0.8900 0.5517; 0.4191 0.2657 0.5397; 0.0967 0.9159 0.5270; 0.6606 0.4371 0.5214; 0.0154 0.5579 0.5100; 0.3981 0.9625 0.4912; 0.7567 0.0884 0.4807; 0.3140 0.6123 0.4743; 0.0004 0.2574 0.4611; 0.7233 0.6330 0.4490; 0.4018 0.2830 0.4361; 0.9640 0.8055 0.4311; 0.3196 0.9252 0.4203; 0.7015 0.3329 0.4001; 0.0605 0.4571 0.3901; 0.6167 0.9804 0.3842; 0.3053 0.6246 0.3699; 0.0276 0.0011 0.3600; 0.7042 0.6522 0.3456; 0.2654 0.1753 0.3405; 0.6318 0.2815 0.3289; 0.0021 0.7032 0.3104; 0.3630 0.8311 0.3013; 0.9188 0.3551 0.2929; 0.6015 0.9923 0.2757; 0.3286 0.3744 0.2713; 0.0163 0.0108 0.2571; 0.5598 0.5509 0.2525; 0.9378 0.6616 0.2364; 0.2445 0.1810 0.2162; 0.6352 0.1722 0.2089", "Hf": "0.2073 0.8359 0.7333; 0.1741 0.3868 0.7254; 0.5088 0.2128 0.6468; 0.4694 0.7616 0.6333; 0.8139 0.5801 0.5556; 0.7719 0.1307 0.5439; 0.1167 0.9481 0.4657; 0.0767 0.4976 0.4529; 0.4223 0.3157 0.3744; 0.3787 0.8687 0.3631; 0.7153 0.6880 0.2847; 0.6839 0.2400 0.2709", "Zr": "0.7302 0.2838 0.7311; 0.6990 0.8357 0.7173; 0.0358 0.6572 0.6383; 0.9915 0.2094 0.6273; 0.3379 0.0287 0.5485; 0.2977 0.5777 0.5358; 0.6431 0.3952 0.4575; 0.6004 0.9456 0.4459; 0.9458 0.7640 0.3680; 0.9058 0.3126 0.3547; 0.2412 0.1363 0.2756; 0.2082 0.6869 0.2678"}}, "run_times": ["a crystal's r²SCAN+rVV10 relaxation in VASP, with steps from PET-MAD (12 atoms): 255 s on 16 vCPUs (AMD EPYC).", "a search of the faces with the learned potential PET-MAD, 5 runs (72 to 84 atoms): 281 to 829 s each on 16 vCPUs (AMD EPYC, Intel Xeon).", "a film's r²SCAN+rVV10 relaxation in VASP, with steps from PET-MAD, 4 runs (72 to 84 atoms): 932 to 1,227 s each on 16 vCPUs (AMD EPYC, Intel Xeon).", "relaxations with the learned potential PET-MAD, 2 runs (72 to 84 atoms): 47 to 55 s each on 8 vCPUs (AMD EPYC, Intel Xeon).", "a film's single points in VASP, in r²SCAN+rVV10, r²SCAN, PBEsol and the LDA, with Bader's charges by critic2, 2 runs (72 to 84 atoms): 1,049 to 1,478 s each on 16 vCPUs (AMD EPYC).", "a film's one-shot HSE06 single point in VASP, after one in r²SCAN+rVV10, 2 runs (72 to 84 atoms): 1,460 to 1,477 s each on 32 vCPUs (AMD EPYC, Intel Xeon).", "a crystal's single points in VASP, in r²SCAN+rVV10, r²SCAN, PBEsol and the LDA, with Bader's charges by critic2 (12 atoms): 233 s on 8 vCPUs (AMD EPYC).", "a crystal's one-shot HSE06 single point in VASP, after one in r²SCAN+rVV10, 2 runs (12 atoms): 210 to 269 s each on 8 vCPUs (AMD EPYC).", "a crystal's single points in VASP, in r²SCAN+rVV10, r²SCAN, PBEsol and the LDA, with Bader's charges by critic2 (12 atoms): 322 s on 16 vCPUs (AMD EPYC).", "a molecule's r²SCAN+rVV10 relaxation in VASP, and its single points in the other functionals (3 atoms): 457 s on 16 vCPUs (AMD EPYC)."]}